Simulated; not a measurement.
{"formula": "Li(H2S)(SH)", "space_group": "C2/m", "property": "electric field gradients and quadrupole couplings", "method": {"name": "r²SCAN+rVV10", "program": "dft", "known_error": "In our tests on 74 crystals, 83 quadrupole couplings of various elements lay typically 10% from the measured ones, and within 25% four times in five, though small ones can be far off."}, "notes": ["The gradients are for atoms at rest. Vzz is the tensor's principal value of largest size. A coupling is the size of eQVzz/h, for the isotope's tabulated quadrupole moment Q (Stone, IAEA, INDC(NDS)-0833, 2021). A site's number counts its element's sites in the structure's order.", "Our tests had no ²H.", "The remaining notes are on the crystal's structure and ground state.", "The gap in r²SCAN+rVV10 is typically 20 to 30% too narrow, by our tests."], "structure": {"cell": {"a": 9.443, "b": 10.412, "c": 4.198, "beta": 108.5}, "sites": [["Li", "4g", 0, 0.1409, 0], ["H", "4i", 0.2552, 0, 0.876], ["H", "8j", 0.1127, 0.3522, 0.6086], ["S", "4h", 0, 0.2622, 0.5], ["S", "4i", 0.2158, 0, 0.1572]], "relaxed_in": "r²SCAN+rVV10", "starting_structure": "a calculated one, made by putting other elements into a structure from the Materials Project or the Crystallography Open Database and relaxing it with the learned potential PET-OMat"}, "values": {"sites": {"Li": {"Vzz_1e21_V_per_m2": 0.071, "asymmetry": 0.72, "Vzz_axis": "along c", "isotope": "7Li", "quadrupole_coupling_size_MHz": 0.069, "highest_NQR_line_MHz": 0.037}, "H1": {"Vzz_1e21_V_per_m2": 2.24, "asymmetry": 0.01, "isotope": "2H", "quadrupole_coupling_size_MHz": 0.155, "highest_NQR_line_MHz": 0.116}, "H2": {"Vzz_1e21_V_per_m2": 1.49, "asymmetry": 0.12, "isotope": "2H", "quadrupole_coupling_size_MHz": 0.103, "highest_NQR_line_MHz": 0.081}, "S1": {"Vzz_1e21_V_per_m2": -16.1, "asymmetry": 0.68, "isotope": "33S", "quadrupole_coupling_size_MHz": 27.0, "highest_NQR_line_MHz": 14.5}, "S2": {"Vzz_1e21_V_per_m2": 17.3, "asymmetry": 0.05, "isotope": "33S", "quadrupole_coupling_size_MHz": 29.0, "highest_NQR_line_MHz": 14.5}}}, "ground_state": {"method": "r²SCAN+rVV10", "program": "dft", "energy_above_hull_meV_per_atom": 35, "magnetic_order": "none"}, "run_times": {"this_property": ["r²SCAN+rVV10 single point with electric field gradients (12 atoms, 216 k-points): 4 s on 16 vCPUs (AMD EPYC)."]}}